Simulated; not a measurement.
{"subject": "A step of wet etching: the Hf–O bond of Hf(OH)₃–OTi(OH)₃, attacked in water by F⁻, with 3 further water molecules", "context": "The cluster is a free molecule that stands for one site of doped or mixed HfO₂, with no lattice to hold it. A metal starts with at most four neighbours here, fewer than it has in many solids, and so may react far more easily than its film. Its levels include its uptake of water, which is taken to be fast, so they aren't like for like with a nonmetal's. It can take up only the case's own few waters, which it shares with any second metal, so it may still have too few. The etchant is met in ammonium fluoride and buffered HF. Clusters and etchants are crossed systematically, so this needn't be a workable etch, and one step's rate isn't a film's etch rate.", "cluster_smiles": "[OH][Ti]([OH])([OH])[O:2][Hf:1]([OH])([OH])[OH]", "etchant_smiles": "[F-:3]", "numbered_atoms": "1 is the centre, 2 leaves it, and 3 or an atom like it attacks. Protons on N, O, S and halogens are free to move, so the names are of the starting forms.", "total_charge": -1, "method": {"search": "A learned potential (OrbMol-v2), with a correction for the solvent that we fitted to DFT, searched at random for the complexes, intermediates and saddles, with protons passing directly or by way of the other molecules. It kept only paths on which the named etchant breaks the named bond, though a water may bind the centre too, and which leave the cluster's other bonds whole. So an attack by another of the molecules, on another bond or on a capping group may be faster. It also left out structures with a further bridge to a metal, which can be much lower. Most of that search ran on a quicker network that we taught to copy the potential, which then refined the lowest. A second search tried more of the waters on each metal, and other ways of sharing them and their protons, at the minima and saddles of the likelier paths, and a third did so again at those that then seemed to decide the barrier. DFT converged those that seemed clearly lower, and ωB97M-V chose among them. B3LYP-D4 binds each of a metal's ligands about 10 kJ/mol more weakly than ωB97M-V. That, and its liking for H₃O⁺, were then allowed for in choosing those forms, the paths and the side wells. All structures are closed shells, so no path by way of radicals, or of the solid's own electrons and holes, was searched.", "structures_and_vibrations": "B3LYP-D4 in PySCF, in a C-PCM continuum of water with SMD's radii (but at least 2 Å for metals), then converged the lowest candidates, followed each saddle downhill to both its ends by relaxations in short steps, and gave the vibrations, by differences of its forces. Its basis is def2-SVP on H to F, and def2-TZVP on heavier atoms without the main groups' f functions, with diffuse functions on N, chalcogens and halogens. Every structure, vibration and energy here is from DFT or beyond. ", "energies": "Final energies are single points by PySCF, in the def2-TZVPD basis with density fitting, in SMD's continuum of water at 25 °C, with SMD18's radii for Br and I and at least 2 Å for each metal. Elements past Kr have def2's scalar-relativistic core potentials, and there is no other relativity, no spin–orbit coupling and no counterpoise correction. The second continuum is C-PCM, with 1.2 times the van der Waals radii (1.32 Å for H, and at least 2.4 Å for metals) and no surface tensions. The values in a vacuum are on the same structures. There most ions with two or more negative charges don't bind their last electrons, which only the basis holds in. CCSD(T) is a composite estimate of its basis limit in a vacuum, with ωB97M-V's solvation energy added: Hartree–Fock in quadruple zeta, MP2's correlation extrapolated from triple and quadruple zeta (both by PySCF), and Psi4's DLPNO-CCSD(T) less its local MP2 in triple zeta, with its normal cut-offs, but for a tight one on pairs and looser ones on triples. The bases are jun-cc-pV(n+d)Z for H, B to F and Al to Cl, cc-pwCVnZ for the d block, and aug-cc-pwCVnZ less its highest diffuse shell for the heavier p block, with core potentials from Cu on. The d block's outer cores and the heavier p block's d shells are correlated, and other cores are frozen. On 14 small reactions of ours, the local approximation was 0.014 eV (0.6% of their mean size) from canonical CCSD(T) on average, and at most 0.04 eV (3%), and bound every complex a little too weakly.", "charges_and_bond_orders": "Charges, Wiberg's bond orders (both in intrinsic atomic orbitals) and frontier levels are ωB97M-V's in SMD. Atoms are numbered by their lines in that point's own structure, and angles are in degrees.", "free_energies": "A free energy adds to each method's energy the zero-point and thermal terms of a rigid rotor and harmonic oscillator, with Grimme's free-rotor entropy for soft modes, at 1 mol/L. Each state is the lowest arrangement that was found for it, with no symmetry number or entropy of conformers, so values are for one bond. Changes of conformer and of hydrogen bonds, the moves of protons away from an intermediate's centre or within the reactants' and products' complexes, and a metal's uptake of water are all taken to be fast.", "barriers_and_rates": "The barrier is the largest rise in free energy along the path, from the separate reactants, their complex, or any intermediate that is reached before that rise's top. B3LYP-D4, with estimated thermal terms, judges which minima off the path are so reached. But where such a minimum seemed deep enough to raise the barrier, and its way in lay within about 30 kJ/mol of that top, ωB97M-V at 25 °C settles it for all methods. Every method's barrier is along the path that is lowest by ωB97M-V, which needn't be its own lowest. Rates are Eyring's, with no tunnelling or recrossing. The continuum is that of pure water at 25 °C at every temperature, which is a rough stand-in for a hot or concentrated bath, and its own entropy is counted in the energy. Bringing molecules together costs a gas's entropy here, so a barrier from the separate reactants probably grows too fast with temperature, by roughly 15 kJ/mol in 100 K, and these rates give no reliable activation energy."}, "known_errors": "These calculations missed their check against measurements, in every method. On 31 measured rates of molecules in water, ωB97M-V's barriers are 13 kJ/mol (17%) off on average, which is over a hundredfold in rate. It orders 49 of 53 clearly different pairs of molecules' rates rightly, but its differences are about as far off as the measured ones are large. Against 19 etch rates of Si, Ge and their compounds, each taken as one site's barrier, it's 27 kJ/mol (30%) off, and orders only 16 of 21 clear pairs rightly, so it doesn't predict selectivities. Its 22 activation energies are 30 kJ/mol (51%) too low on average. No molecule tested an oxidation, fluoride's attack on Si, or any bond of Si or Ge but Si–O, and nothing tested HfO₂, ZrO₂, a low-k film or any III–V compound but AlN. For metals, ωB97M-V's barriers are 15 kJ/mol (29%) too low on average for eight exchanges on dissolved Al and Ga. Against nine etch rates of metals' oxides they are 44 (54%) too low, and order only 8 of 14 clear pairs rightly. In our own tests, three new searches in place of the one, with an earlier and less thorough way of following them up, moved 102 barriers by 4 kJ/mol (6%) on average, 13 of them by over 10, and by at most 26. Converging and vibrating the structures again in a triple-zeta basis on every atom moved 21 smaller cases' barriers by 1.2 kJ/mol (1.4%) on average, and by at most 4. The forces leave out the grid's response. Adding it, on a finer grid, moved 34 structures' free energies by 0.3 kJ/mol on average (0.4% of a typical barrier), and by at most 3.", "separate_reactants": {"about": "The zero of every level is the cluster alone at 1 mol/L, and the etchant together with its waters at 1 mol/L, each in the continuum. Its metal has taken up no more water there, so the other levels include any that it then binds.", "cluster": {"centre": "Hf6", "centre's_charge": 1.89, "centre's_neighbours": [{"atoms": "Hf6–O5", "group": "O(Ti), which leaves", "length_ang": 1.998, "bond_order": 0.81, "charge": -0.8, "hydrogen_bonds_accepted": 0}, {"atoms": "Hf6–O7", "group": "OH", "length_ang": 1.988, "bond_order": 0.88, "charge": -0.87, "hydrogen_bonds_accepted": 0, "angle_from_the_leaving_atom": 112}, {"atoms": "Hf6–O8", "group": "OH", "length_ang": 1.979, "bond_order": 0.9, "charge": -0.86, "hydrogen_bonds_accepted": 0, "angle_from_the_leaving_atom": 114}, {"atoms": "Hf6–O9", "group": "OH", "length_ang": 2.001, "bond_order": 0.81, "charge": -0.85, "hydrogen_bonds_accepted": 1, "angle_from_the_leaving_atom": 101}], "highest_filled_eV": -10.966, "lowest_empty_eV": 0.52}, "etchant_with_its_waters": {"molecules": "F⁻ + 3 H₂O", "highest_filled_eV": -11.043, "imaginary_modes_counted_as_real_per_cm": ["44i"]}}, "mechanism": "binding first: the metal takes a new group, beside its waters or in place of one, and the bond breaks afterwards", "lowest_path_found": [{"point": "the reactants' complex", "molecules": "HfTiH₁₀O₉ + F⁻ + H₂O", "free_energy_at_25_C_kJ_per_mol": {"ωB97M-V": -55.9, "PBE0-D3(BJ)": -44.2, "r²SCAN-D4": -59.8, "LC-ωPBE-D3(BJ)": -50.3, "ωB97M-V in C-PCM": -92.9}, "energy_without_thermal_terms_by_ωB97M-V_kJ_per_mol": -141.2, "centre": "Hf6", "centre's_charge": 1.69, "centre's_neighbours": [{"atoms": "Hf6–O5", "group": "O(Ti), which leaves", "length_ang": 2.086, "bond_order": 0.62, "charge": -0.79, "hydrogen_bonds_accepted": 0}, {"atoms": "Hf6–O7", "group": "OH₂", "length_ang": 2.296, "bond_order": 0.33, "charge": -0.72, "hydrogen_bonds_accepted": 0, "angle_from_the_leaving_atom": 81}, {"atoms": "Hf6–O8", "group": "OH", "length_ang": 2.023, "bond_order": 0.81, "charge": -0.89, "hydrogen_bonds_accepted": 0, "angle_from_the_leaving_atom": 97}, {"atoms": "Hf6–O9", "group": "OH", "length_ang": 2.021, "bond_order": 0.81, "charge": -0.88, "hydrogen_bonds_accepted": 0, "angle_from_the_leaving_atom": 163}, {"atoms": "Hf6–O11", "group": "OH₂", "length_ang": 2.297, "bond_order": 0.33, "charge": -0.73, "hydrogen_bonds_accepted": 0, "angle_from_the_leaving_atom": 82}, {"atoms": "Hf6–O13", "group": "OH", "length_ang": 2.052, "bond_order": 0.72, "charge": -0.86, "hydrogen_bonds_accepted": 1, "angle_from_the_leaving_atom": 92}]}, {"point": "saddle 1", "what": "Between the two ends of its descents, Hf6–F10 forms.", "unstable_mode_per_cm": "106i", "that_mode_mostly_changes": ["Hf6–F10"], "free_energy_at_25_C_kJ_per_mol": {"ωB97M-V": -17.4, "PBE0-D3(BJ)": 7.7, "r²SCAN-D4": -18.4, "LC-ωPBE-D3(BJ)": -3.5, "ωB97M-V in C-PCM": -53.7}, "energy_without_thermal_terms_by_ωB97M-V_kJ_per_mol": -116.0, "centre": "Hf6", "centre's_charge": 1.68, "centre's_neighbours": [{"atoms": "Hf6–O5", "group": "O(Ti), which leaves", "length_ang": 2.089, "bond_order": 0.61, "charge": -0.78, "hydrogen_bonds_accepted": 0}, {"atoms": "Hf6–O7", "group": "OH₂", "length_ang": 2.365, "bond_order": 0.28, "charge": -0.73, "hydrogen_bonds_accepted": 0, "angle_from_the_leaving_atom": 82}, {"atoms": "Hf6–O8", "group": "OH₂", "length_ang": 2.356, "bond_order": 0.29, "charge": -0.74, "hydrogen_bonds_accepted": 0, "angle_from_the_leaving_atom": 85}, {"atoms": "Hf6–O9", "group": "OH", "length_ang": 2.037, "bond_order": 0.79, "charge": -0.89, "hydrogen_bonds_accepted": 0, "angle_from_the_leaving_atom": 97}, {"atoms": "Hf6–F10", "group": "F", "length_ang": 2.776, "bond_order": 0.12, "charge": -0.68, "hydrogen_bonds_accepted": 3, "angle_from_the_leaving_atom": 77}, {"atoms": "Hf6–O11", "group": "OH", "length_ang": 2.034, "bond_order": 0.81, "charge": -0.88, "hydrogen_bonds_accepted": 0, "angle_from_the_leaving_atom": 100}, {"atoms": "Hf6–O13", "group": "OH", "length_ang": 2.039, "bond_order": 0.76, "charge": -0.91, "hydrogen_bonds_accepted": 0, "angle_from_the_leaving_atom": 154}]}, {"point": "intermediate 1", "what": "an intermediate with the bond whole, and a new group other than water on the metal", "molecules": "HfTiH₈O₈F⁻ + 2 H₂O", "free_energy_at_25_C_kJ_per_mol": {"ωB97M-V": -76.6, "PBE0-D3(BJ)": -62.4, "r²SCAN-D4": -77.1, "LC-ωPBE-D3(BJ)": -68.5, "ωB97M-V in C-PCM": -123.6}, "energy_without_thermal_terms_by_ωB97M-V_kJ_per_mol": -169.3, "centre": "Hf6", "centre's_charge": 1.72, "centre's_neighbours": [{"atoms": "Hf6–O5", "group": "O(Ti), which leaves", "length_ang": 2.089, "bond_order": 0.61, "charge": -0.77, "hydrogen_bonds_accepted": 0}, {"atoms": "Hf6–O7", "group": "OH", "length_ang": 2.107, "bond_order": 0.61, "charge": -0.89, "hydrogen_bonds_accepted": 1, "angle_from_the_leaving_atom": 89}, {"atoms": "Hf6–O8", "group": "OH", "length_ang": 2.094, "bond_order": 0.64, "charge": -0.9, "hydrogen_bonds_accepted": 1, "angle_from_the_leaving_atom": 89}, {"atoms": "Hf6–O9", "group": "OH₂", "length_ang": 2.333, "bond_order": 0.31, "charge": -0.73, "hydrogen_bonds_accepted": 0, "angle_from_the_leaving_atom": 86}, {"atoms": "Hf6–F10", "group": "F", "length_ang": 2.024, "bond_order": 0.62, "charge": -0.61, "hydrogen_bonds_accepted": 0, "angle_from_the_leaving_atom": 174}, {"atoms": "Hf6–O13", "group": "OH", "length_ang": 2.028, "bond_order": 0.8, "charge": -0.89, "hydrogen_bonds_accepted": 0, "angle_from_the_leaving_atom": 94}]}, {"point": "saddle 2", "what": "Between the two ends of its descents, Hf6–O5 breaks.", "unstable_mode_per_cm": "89i", "that_mode_mostly_changes": ["O5–Hf6"], "free_energy_at_25_C_kJ_per_mol": {"ωB97M-V": -16.0, "PBE0-D3(BJ)": 1.1, "r²SCAN-D4": -19.2, "LC-ωPBE-D3(BJ)": -7.1, "ωB97M-V in C-PCM": -57.6}, "energy_without_thermal_terms_by_ωB97M-V_kJ_per_mol": -112.5, "centre": "Hf6", "centre's_charge": 1.75, "centre's_neighbours": [{"atoms": "Hf6–O5", "group": "O(Ti), which leaves", "length_ang": 2.897, "bond_order": 0.13, "charge": -0.8, "hydrogen_bonds_accepted": 1}, {"atoms": "Hf6–O7", "group": "OH", "length_ang": 2.062, "bond_order": 0.73, "charge": -0.84, "hydrogen_bonds_accepted": 1, "angle_from_the_leaving_atom": 146}, {"atoms": "Hf6–O8", "group": "OH", "length_ang": 2.08, "bond_order": 0.64, "charge": -0.89, "hydrogen_bonds_accepted": 1, "angle_from_the_leaving_atom": 81}, {"atoms": "Hf6–O9", "group": "OH₂", "length_ang": 2.28, "bond_order": 0.36, "charge": -0.73, "hydrogen_bonds_accepted": 0, "angle_from_the_leaving_atom": 71}, {"atoms": "Hf6–F10", "group": "F", "length_ang": 2.013, "bond_order": 0.64, "charge": -0.6, "hydrogen_bonds_accepted": 0, "angle_from_the_leaving_atom": 133}, {"atoms": "Hf6–O12", "group": "OH₂", "length_ang": 2.351, "bond_order": 0.3, "charge": -0.73, "hydrogen_bonds_accepted": 0, "angle_from_the_leaving_atom": 57}, {"atoms": "Hf6–O13", "group": "OH", "length_ang": 2.034, "bond_order": 0.77, "charge": -0.9, "hydrogen_bonds_accepted": 0, "angle_from_the_leaving_atom": 73}]}, {"point": "the products' complex", "molecules": "HfH₇O₅F + TiH₅O₅⁻", "free_energy_at_25_C_kJ_per_mol": {"ωB97M-V": -48.6, "PBE0-D3(BJ)": -29.0, "r²SCAN-D4": -50.3, "LC-ωPBE-D3(BJ)": -41.9, "ωB97M-V in C-PCM": -84.9}, "energy_without_thermal_terms_by_ωB97M-V_kJ_per_mol": -135.7, "centre": "Hf6", "centre's_charge": 1.74, "centre's_neighbours": [{"atoms": "Hf6–O5", "group": "O(Ti), which leaves", "length_ang": 4.256, "bond_order": 0, "charge": -0.81, "hydrogen_bonds_accepted": 1}, {"atoms": "Hf6–O7", "group": "OH₂", "length_ang": 2.263, "bond_order": 0.36, "charge": -0.73, "hydrogen_bonds_accepted": 0}, {"atoms": "Hf6–O8", "group": "OH₂", "length_ang": 2.253, "bond_order": 0.37, "charge": -0.72, "hydrogen_bonds_accepted": 0}, {"atoms": "Hf6–O9", "group": "OH", "length_ang": 2.018, "bond_order": 0.83, "charge": -0.88, "hydrogen_bonds_accepted": 0}, {"atoms": "Hf6–F10", "group": "F", "length_ang": 2.027, "bond_order": 0.61, "charge": -0.62, "hydrogen_bonds_accepted": 0}, {"atoms": "Hf6–O11", "group": "OH", "length_ang": 2.085, "bond_order": 0.63, "charge": -0.87, "hydrogen_bonds_accepted": 1}, {"atoms": "Hf6–O13", "group": "OH", "length_ang": 2.023, "bond_order": 0.81, "charge": -0.89, "hydrogen_bonds_accepted": 0}]}], "barrier": {"at_25_C_kJ_per_mol": {"ωB97M-V": 60.6, "PBE0-D3(BJ)": 63.6, "r²SCAN-D4": 57.9, "LC-ωPBE-D3(BJ)": 61.5, "ωB97M-V in C-PCM": 66.1}, "range_over_the_methods_kJ_per_mol": 8.2, "that_range_as_percent_of_ωB97M-V's_barrier": 14, "by_ωB97M-V_it_runs": "from intermediate 1 to saddle 2", "its_parts_by_ωB97M-V_kJ_per_mol": {"energy_in_a_vacuum": 62.0, "the_continuum": -5.2, "zero_point_energy": 0.9, "thermal_enthalpy": -2.9, "minus_T_times_entropy": 5.8}, "the_same_rise_by_the_structures'_B3LYP-D4_kJ_per_mol": 69.3}, "rates": [{"celsius": 25, "barrier_by_ωB97M-V_kJ_per_mol": 60.6, "log10_of_the_rate_per_second_with_1_mol_per_L_of_etchant": {"ωB97M-V": 2.2, "PBE0-D3(BJ)": 1.7, "r²SCAN-D4": 2.7, "LC-ωPBE-D3(BJ)": 2.0, "ωB97M-V in C-PCM": 1.2}}, {"celsius": 80, "barrier_by_ωB97M-V_kJ_per_mol": 61.6, "log10_of_the_rate_per_second_with_1_mol_per_L_of_etchant": {"ωB97M-V": 3.8, "PBE0-D3(BJ)": 3.3, "r²SCAN-D4": 4.2, "LC-ωPBE-D3(BJ)": 3.6, "ωB97M-V in C-PCM": 3.0}}], "another_path": {"mechanism": "binding first: the metal takes a new group, beside its waters or in place of one, and the bond breaks afterwards", "points": ["the reactants' complex", "saddle 1", "intermediate 1", {"point": "saddle 3", "what": "Between the two ends of its descents, H23 moves from O11 to O5.", "unstable_mode_per_cm": "424i", "that_mode_mostly_changes": ["O5–H23", "O11–H23"], "free_energy_at_25_C_kJ_per_mol": {"ωB97M-V": -23.3, "PBE0-D3(BJ)": -15.7, "r²SCAN-D4": -35.4, "LC-ωPBE-D3(BJ)": -20.1, "ωB97M-V in C-PCM": -59.6}, "energy_without_thermal_terms_by_ωB97M-V_kJ_per_mol": -114.8, "centre": "Hf6", "centre's_charge": 1.73, "centre's_neighbours": [{"atoms": "Hf6–O5", "group": "O(Ti), which leaves", "length_ang": 2.143, "bond_order": 0.54, "charge": -0.86, "hydrogen_bonds_accepted": 1}, {"atoms": "Hf6–O7", "group": "OH₂", "length_ang": 2.288, "bond_order": 0.34, "charge": -0.72, "hydrogen_bonds_accepted": 0, "angle_from_the_leaving_atom": 83}, {"atoms": "Hf6–O8", "group": "OH", "length_ang": 2.078, "bond_order": 0.66, "charge": -0.89, "hydrogen_bonds_accepted": 1, "angle_from_the_leaving_atom": 88}, {"atoms": "Hf6–O9", "group": "OH", "length_ang": 2.047, "bond_order": 0.76, "charge": -0.91, "hydrogen_bonds_accepted": 0, "angle_from_the_leaving_atom": 168}, {"atoms": "Hf6–F10", "group": "F", "length_ang": 2.035, "bond_order": 0.6, "charge": -0.62, "hydrogen_bonds_accepted": 0, "angle_from_the_leaving_atom": 91}, {"atoms": "Hf6–O13", "group": "OH", "length_ang": 2.084, "bond_order": 0.66, "charge": -0.87, "hydrogen_bonds_accepted": 1, "angle_from_the_leaving_atom": 90}], "other_changing_bonds": [{"atoms": "O5–H23", "length_ang": 1.35, "bond_order": 0.3}, {"atoms": "O11–H23", "length_ang": 1.117, "bond_order": 0.52}]}, {"point": "intermediate 2", "what": "an intermediate with the bond whole, and a new group other than water on the metal", "molecules": "HfTiH₁₂O₁₀F⁻", "free_energy_at_25_C_kJ_per_mol": {"ωB97M-V": -65.0, "PBE0-D3(BJ)": -34.5, "r²SCAN-D4": -58.1, "LC-ωPBE-D3(BJ)": -54.7, "ωB97M-V in C-PCM": -100.5}, "energy_without_thermal_terms_by_ωB97M-V_kJ_per_mol": -151.1, "centre": "Hf6", "centre's_charge": 1.74, "centre's_neighbours": [{"atoms": "Hf6–O5", "group": "OH(Ti), which leaves", "length_ang": 2.185, "bond_order": 0.47, "charge": -0.83, "hydrogen_bonds_accepted": 0}, {"atoms": "Hf6–O7", "group": "OH₂", "length_ang": 2.319, "bond_order": 0.32, "charge": -0.73, "hydrogen_bonds_accepted": 0, "angle_from_the_leaving_atom": 82}, {"atoms": "Hf6–O8", "group": "OH", "length_ang": 2.09, "bond_order": 0.62, "charge": -0.88, "hydrogen_bonds_accepted": 1, "angle_from_the_leaving_atom": 85}, {"atoms": "Hf6–O9", "group": "OH", "length_ang": 2.038, "bond_order": 0.79, "charge": -0.9, "hydrogen_bonds_accepted": 0, "angle_from_the_leaving_atom": 172}, {"atoms": "Hf6–F10", "group": "F", "length_ang": 2.031, "bond_order": 0.6, "charge": -0.62, "hydrogen_bonds_accepted": 0, "angle_from_the_leaving_atom": 93}, {"atoms": "Hf6–O13", "group": "OH", "length_ang": 2.027, "bond_order": 0.79, "charge": -0.9, "hydrogen_bonds_accepted": 0, "angle_from_the_leaving_atom": 87}]}, {"point": "saddle 4", "what": "Between the two ends of its descents, Hf6–O5 breaks.", "unstable_mode_per_cm": "42i", "that_mode_mostly_changes": ["O5–Hf6"], "free_energy_at_25_C_kJ_per_mol": {"ωB97M-V": -13.2, "PBE0-D3(BJ)": -7.3, "r²SCAN-D4": -21.6, "LC-ωPBE-D3(BJ)": -7.4, "ωB97M-V in C-PCM": -49.5}, "energy_without_thermal_terms_by_ωB97M-V_kJ_per_mol": -101.4, "centre": "Hf6", "centre's_charge": 1.81, "centre's_neighbours": [{"atoms": "Hf6–O5", "group": "OH(Ti), which leaves", "length_ang": 3.356, "bond_order": 0.05, "charge": -0.81, "hydrogen_bonds_accepted": 0}, {"atoms": "Hf6–O7", "group": "OH", "length_ang": 2.067, "bond_order": 0.67, "charge": -0.87, "hydrogen_bonds_accepted": 1, "angle_from_the_leaving_atom": 74}, {"atoms": "Hf6–O8", "group": "OH", "length_ang": 2.091, "bond_order": 0.64, "charge": -0.88, "hydrogen_bonds_accepted": 1, "angle_from_the_leaving_atom": 77}, {"atoms": "Hf6–O9", "group": "OH", "length_ang": 2.078, "bond_order": 0.67, "charge": -0.88, "hydrogen_bonds_accepted": 1, "angle_from_the_leaving_atom": 81}, {"atoms": "Hf6–F10", "group": "F", "length_ang": 2.02, "bond_order": 0.61, "charge": -0.62, "hydrogen_bonds_accepted": 0, "angle_from_the_leaving_atom": 74}, {"atoms": "Hf6–O13", "group": "OH", "length_ang": 1.995, "bond_order": 0.87, "charge": -0.87, "hydrogen_bonds_accepted": 0, "angle_from_the_leaving_atom": 179}]}, "the products' complex"], "barrier_at_25_C_kJ_per_mol": {"ωB97M-V": 63.4, "PBE0-D3(BJ)": 55.1, "r²SCAN-D4": 55.5, "LC-ωPBE-D3(BJ)": 61.1, "ωB97M-V in C-PCM": 74.1}}, "net_reaction": {"about": "That bond's reaction with the neutral reagent, between separate molecules in the continuum with no explicit water, each at 1 mol/L but for water, which is pure. Against eight measured equilibria, ωB97M-V's net reactions are 28 kJ/mol (109%) too favourable for the four in which HF replaces a borate's OH, and 6 (47%) off on average for the rest. Against the NBS tables (Wagman et al., J. Phys. Chem. Ref. Data 11, Suppl. 2, 1982), ωB97M-V in SMD hydrates a lone HF 14 kJ/mol (43%) too weakly, and a water 4 kJ/mol (16%) too strongly, which by itself makes the side with HF too high.", "smiles": "F + [OH][Ti]([OH])([OH])[O][Hf]([OH])([OH])[OH] >> [OH][Hf]([OH])([OH])[F] + [OH][Ti]([OH])([OH])[OH]", "free_energy_at_25_C_kJ_per_mol": {"ωB97M-V": -40.9, "PBE0-D3(BJ)": -37.7, "r²SCAN-D4": -40.8, "LC-ωPBE-D3(BJ)": -43.0, "CCSD(T)": -28.3, "ωB97M-V in C-PCM": -39.4}, "energy_without_thermal_terms_by_ωB97M-V_kJ_per_mol": -20.8}, "starts_in_the_search": 10511, "series": ["Hf(OH)₃ bound to a metal through O, in which what changes is the group that leaves", "Hf(OH)₃–OTi(OH)₃ with each etchant"], "structures_ang": {"the separate cluster": ["O -1.868 -0.733 -0.829", "Ti -1.144 0.907 -1.167", "O -2.305 2.249 -0.706", "O -0.776 1.115 -2.953", "O 0.347 0.923 -0.173", "Hf 1.248 -0.377 1.048", "O 1.393 0.320 2.903", "O 3.083 -0.868 0.492", "O -0.031 -1.913 0.957", "H -1.356 -1.322 -0.225", "H -2.682 2.378 0.179", "H -0.194 0.531 -3.464", "H 0.647 0.546 3.477", "H 3.427 -0.907 -0.412", "H 0.211 -2.847 0.873"], "the reactants' complex": ["O -1.754 -1.100 2.254", "Ti -1.382 -1.865 0.630", "O -1.181 -3.698 0.875", "O -2.742 -1.515 -0.570", "O 0.029 -1.103 -0.077", "Hf 0.390 0.391 -1.486", "O 2.235 0.700 -0.154", "O 1.489 -0.735 -2.758", "O 0.863 2.157 -2.349", "F -0.567 1.196 2.563", "O -0.607 1.709 0.109", "O 1.894 0.442 2.446", "O -1.449 0.108 -2.350", "H -1.332 -0.216 2.446", "H -0.626 -4.246 0.298", "H -2.426 -0.915 -1.297", "H 2.132 0.591 0.842", "H 1.511 -1.701 -2.727", "H 0.949 3.058 -2.014", "H -0.502 2.666 0.008", "H -0.600 1.513 1.108", "H 1.933 -0.493 2.701", "H 0.936 0.708 2.563", "H 2.741 1.515 -0.295", "H -1.931 0.835 -2.768"], "saddle 1": ["O -2.519 -1.973 -1.846", "Ti -0.825 -1.521 -1.174", "O 0.706 -1.172 -2.264", "O -0.377 -3.264 -0.708", "O -0.691 -0.653 0.348", "Hf 0.672 0.515 1.417", "O -1.255 1.836 1.788", "O 1.752 0.759 -0.662", "O 2.168 -0.863 1.532", "F -0.320 2.274 -0.487", "O 0.155 0.006 3.318", "O -1.429 0.538 -2.006", "O 1.672 2.243 1.831", "H -3.119 -1.257 -2.104", "H -2.082 1.332 1.837", "H 0.211 -3.448 0.041", "H -1.217 2.229 0.875", "H 1.208 1.523 -0.958", "H 2.211 -1.475 2.279", "H 1.313 -1.917 -2.392", "H 1.800 2.974 1.213", "H -1.172 0.702 -2.926", "H 0.639 -0.679 3.798", "H -1.004 1.265 -1.459", "H 1.502 0.028 -1.291"], "intermediate 1": ["O 0.326 -1.113 -2.566", "Ti -0.570 0.401 -2.078", "O -2.018 0.581 -3.216", "O 0.562 1.888 -2.229", "O -1.054 0.320 -0.407", "Hf -0.760 -0.037 1.631", "O -0.777 -2.109 1.245", "O -0.142 1.951 1.856", "O 1.493 -0.312 1.091", "F -0.271 -0.407 3.560", "O 1.949 2.192 0.152", "O 1.172 -2.572 -0.440", "O -2.719 0.186 2.107", "H 0.672 -1.725 -1.868", "H 0.391 -2.561 0.197", "H 1.018 2.077 -3.064", "H -0.821 -2.729 1.985", "H 0.065 2.304 2.732", "H 1.849 0.504 0.654", "H -2.879 0.916 -2.924", "H -3.410 0.347 1.451", "H 1.183 2.278 0.779", "H 1.653 -1.074 0.490", "H 1.564 -3.457 -0.400", "H 1.525 2.150 -0.736"], "saddle 2": ["O -4.371 -0.820 -0.339", "Ti -2.510 -0.772 -0.192", "O 3.139 -1.472 -1.555", "O -1.953 -1.726 1.291", "O -1.865 0.797 -0.065", "Hf 0.948 1.053 0.577", "O 2.881 0.675 -0.033", "O 0.504 -0.661 1.669", "O 0.711 -0.218 -1.301", "F 1.931 2.054 2.021", "O -1.607 -1.457 -1.726", "O -0.773 1.841 1.971", "O 0.441 2.673 -0.544", "H -4.920 -0.026 -0.424", "H -1.500 1.500 1.373", "H -1.055 -1.391 1.569", "H 3.581 1.026 0.535", "H 1.108 -1.405 1.528", "H -0.123 -0.732 -1.506", "H -1.603 -2.413 -1.888", "H 3.257 -0.667 -0.977", "H -0.853 1.358 2.809", "H 1.478 -0.793 -1.534", "H 3.605 -1.267 -2.380", "H -0.449 2.842 -0.878"], "the products' complex": ["O -0.255 3.985 -0.143", "Ti -0.945 2.220 -0.141", "O -1.969 0.347 0.409", "O 0.096 1.664 1.427", "O -0.270 1.598 -1.574", "Hf 1.197 -2.150 -0.188", "O 0.939 -0.731 1.557", "O 1.530 -0.205 -1.275", "O 1.367 -3.384 -1.776", "F 3.211 -1.976 -0.049", "O -0.805 -1.737 -0.598", "O -2.792 2.745 -0.286", "O 0.974 -3.588 1.217", "H -0.534 4.570 0.579", "H -1.142 -1.839 -1.499", "H 0.828 2.261 1.641", "H 0.598 0.242 1.500", "H 0.813 0.517 -1.402", "H 0.643 -3.761 -2.294", "H -1.526 -0.484 0.022", "H 0.845 -3.450 2.165", "H -2.879 0.348 0.077", "H -2.943 3.657 -0.573", "H 2.385 0.243 -1.199", "H 0.635 -1.092 2.403"], "saddle 3": ["O -3.479 0.847 1.315", "Ti -1.669 1.179 0.944", "O -0.709 1.318 2.576", "O -1.472 2.573 -0.008", "O -0.946 -0.238 -0.008", "Hf 0.563 -0.449 -1.515", "O -0.007 1.720 -1.976", "O 1.961 0.138 -0.095", "O 1.964 -0.233 -2.992", "F -0.852 -0.945 -2.891", "O -0.346 -2.206 1.312", "O 1.326 -0.564 2.434", "O 0.828 -2.448 -0.990", "H -4.182 1.425 0.984", "H 1.675 -0.295 1.539", "H 0.724 2.323 -2.180", "H -0.566 2.158 -1.249", "H 2.887 0.300 -0.321", "H 1.757 -0.159 -3.933", "H -0.330 2.168 2.845", "H 0.479 -3.136 -1.574", "H 0.348 -1.719 1.878", "H -0.770 -1.322 0.776", "H 0.639 0.124 2.611", "H 0.176 -2.562 0.518"], "intermediate 2": ["O -2.905 0.321 1.258", "Ti -1.096 0.922 1.175", "O -1.083 1.988 2.766", "O -1.084 2.098 -0.034", "O -0.540 -0.673 -0.030", "Hf 0.676 -0.934 -1.826", "O -0.140 1.190 -2.272", "O 2.141 0.119 -0.770", "O 1.805 -0.909 -3.522", "F -0.932 -1.446 -2.954", "O -0.860 -1.027 2.821", "O 1.108 0.812 1.511", "O 1.101 -2.800 -1.156", "H -3.483 0.553 0.518", "H 1.489 1.641 1.837", "H -0.532 1.616 -1.439", "H -0.834 1.230 -2.948", "H 2.702 0.782 -1.195", "H 2.724 -0.612 -3.562", "H -1.037 1.508 3.606", "H 1.552 -3.465 -1.693", "H -0.060 -0.950 3.364", "H -0.708 -1.504 0.441", "H 1.584 0.588 0.645", "H -1.590 -1.046 3.459"], "saddle 4": ["O -2.025 -1.295 1.842", "Ti -0.239 -1.654 1.750", "O 0.220 -2.592 3.272", "O 0.171 -2.605 0.269", "O 0.657 -0.082 1.676", "Hf 1.250 0.635 -1.548", "O -0.722 0.020 -1.469", "O 1.746 -1.393 -1.431", "O 0.582 2.502 -0.928", "F 2.978 0.977 -0.560", "O -0.673 2.244 1.427", "O -2.685 0.752 0.162", "O 1.652 1.062 -3.456", "H -2.407 -0.606 1.240", "H -1.995 0.534 -0.532", "H 0.800 -2.195 -0.412", "H -0.873 -0.935 -1.411", "H 2.660 -1.638 -1.229", "H 0.182 0.798 1.632", "H 0.763 -3.396 3.249", "H 1.997 0.398 -4.070", "H -0.213 2.439 0.564", "H 1.216 3.230 -0.858", "H -3.511 0.926 -0.314", "H -1.532 1.872 1.134"]}, "run_times": ["search by a learned potential (OrbMol-v2) plus a model of solvation (25 atoms): 670 s on 32 vCPUs (AMD EPYC).", "convergence of saddles, with the descents to their ends, by B3LYP-D4 in C-PCM water, in PySCF, 14 runs (25 atoms): 418 to 1,329 s each on 16 vCPUs (AMD EPYC, Intel Xeon).", "relaxation of the lowest candidates by B3LYP-D4 in C-PCM water, in PySCF, 7 runs (25 atoms): 231 to 1,057 s each on 16 vCPUs (AMD EPYC, Intel Xeon).", "search by a learned potential (OrbMol-v2) plus a model of solvation, 5 runs (10 to 25 atoms): 97 to 1,522 s each on 16 vCPUs (AMD EPYC, Intel Xeon).", "vibrations by B3LYP-D4 in C-PCM water, in PySCF, 12 runs (25 atoms): 564 to 1,035 s each on 32 vCPUs (AMD EPYC, Intel Xeon).", "def2-TZVPD single points in PySCF, in four functionals in SMD water, and in ωB97M-V also in C-PCM and a vacuum, 18 runs (25 atoms): 696 to 1,224 s each on 8 vCPUs (AMD EPYC, Intel Xeon).", "relaxation of the lowest candidates by B3LYP-D4 in C-PCM water, in PySCF (15 atoms): 402 s on 8 vCPUs (AMD EPYC).", "vibrations by B3LYP-D4 in C-PCM water, in PySCF (15 atoms): 291 s on 16 vCPUs (AMD EPYC).", "relaxation of the lowest candidates by B3LYP-D4 in C-PCM water, in PySCF, 4 runs (2 to 10 atoms): 12 to 163 s each on 4 vCPUs (AMD EPYC, Intel Xeon).", "vibrations by B3LYP-D4 in C-PCM water, in PySCF, 4 runs (2 to 10 atoms): 7 to 149 s each on 4 vCPUs (AMD EPYC, Intel Xeon).", "search by a learned potential (OrbMol-v2) plus a model of solvation, 3 runs (2 to 9 atoms): 11 to 249 s each on 4 vCPUs (AMD EPYC, Intel Xeon).", "def2-TZVPD single points in PySCF, in four functionals in SMD water, and in ωB97M-V also in C-PCM and a vacuum, 5 runs (2 to 15 atoms): 11 to 502 s each on 4 vCPUs (AMD EPYC, Intel Xeon)."]}